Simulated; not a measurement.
{"formula": "Rb4CrNp3S8", "space_group": "R-3m", "property": "magnetic ground state among collinear orders", "method": {"name": "r²SCAN+rVV10", "program": "dft", "known_error": "On compounds of Ce, Yb and the actinides in our tests, it told rightly whether a magnet has a net moment or is an antiferromagnet in 29 of 41, and gave moments to 30 of 43 that have no magnetic order."}, "notes": ["The moments are spins alone, and a site's is that within a sphere whose radius is about 0.4 of its atom's shortest bond.", "A label such as S1 counts that element's sites, in the structure's order.", "The polarisation is averaged over about 0.1 eV.", "A partly filled 5f shell has several states in r²SCAN, and a calculation can end in one that is up to 0.1 eV per atom above the lowest, with another gap and another ranking of the magnetic orders.", "The moments on neptunium are the spins alone, without the orbital moment, which opposes the spin and is usually as large or larger. The real moments on neptunium, and their order, may be quite different, or they may vanish.", "r²SCAN+rVV10 can give a metal moments that are too large, or that the real one lacks, and can choose the wrong order."], "caution": "Some of these results are doubtful; see the notes after them.", "values": {"magnetic_order": "ferromagnetic", "kind_of_order_is_decided_in_this_method": false, "net_moment_μB_per_formula_unit": 15.0, "magnetisation_T": 0.41, "site_moments_μB": {"Cr": 3.27, "Np": 3.55, "S1": -0.03, "S2": -0.06}, "spin_polarisation_at_fermi_level_percent": 100, "whole_band_gap_of_the_insulating_spin_eV": 3.02, "list_of_orders": [{"order": "parallel spins", "energy_meV_per_magnetic_atom": 0}, {"order": "spins opposed in none of the Cr–Np pairs at 4.03 Å, none of the Np–Np pairs at 4.03 Å and all of the Cr–Np pairs at 7.97 Å", "energy_meV_per_magnetic_atom": 0.0}, {"order": "spins opposed in 1/3 of the Cr–Np pairs at 4.03 Å, 1/3 of the Np–Np pairs at 4.03 Å and 5/6 of the Cr–Np pairs at 7.97 Å", "energy_meV_per_magnetic_atom": 19.4}, {"order": "Cr opposed to Np (spins opposed in all of the Cr–Np pairs at 4.03 Å, none of the Np–Np pairs at 4.03 Å and all of the Cr–Np pairs at 7.97 Å)", "energy_meV_per_magnetic_atom": 47}]}, "structure": {"cell": {"a": 8.061, "c": 22.874}, "sites": [["Rb", "3a", 0, 0, 0], ["Rb", "9e", 0.5, 0, 0], ["Cr", "3b", 0, 0, 0.5], ["Np", "9d", 0.5, 0, 0.5], ["S", "6c", 0, 0, 0.2339], ["S", "18h", 0.1566, 0.8434, 0.563]], "relaxed_in": "r²SCAN+rVV10", "starting_structure": "a calculated one from the Alexandria database"}, "ground_state": {"method": "r²SCAN+rVV10", "program": "dft", "energy_above_hull_meV_per_atom": 50}, "notes_on_the_results": {"notes": ["By their coarse meshes of k-points, the list's energies can be several meV off.", "The magnetic order is undecided, since the lowest states are too close to rank with confidence. One of them has opposed spins and no net moment, and the values are for another.", "This is the lowest state found from nine collinear starts. The list's distances and energies, per Cr or Np atom, are from rougher runs with fewer k-points, on the structure relaxed from parallel spins. With the full k-points, and relaxed only where that promised a gain, the best other state lies within 0.1 meV per Cr or Np atom of it. The list leaves out further states, from +19.9 up.", "The Cr ions lie on a symmetry axis and, by a rough count from the net moment, may have their d level partly filled, and no run started from a Jahn–Teller distortion that alternates from ion to ion. So r²SCAN+rVV10 could have missed a gap that needs such a distortion, or an order of the orbitals or charges.", "It is a half-metal, with its gap in the minority spin. r²SCAN puts the filled 5f levels of neptunium too high and the empty ones too low, which can close a gap, and then makes its magnetic order and spin polarisation unreliable.", "Its bands and formation energy have no values with spin–orbit coupling, since the run with it ended with other moments than the run without, which may or may not be the coupling's doing.", "The sizes of their spin moments in μB with the coupling, and in brackets without it, are: Cr 0.61 (3.27), Np 3.42 (3.55), net 10.61 (15.00) per formula unit.", "The ground state's bands, in r²SCAN+rVV10, touch or overlap only slightly, and that functional can close a real gap."]}}